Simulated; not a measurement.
{"title": "Diffusion of Sc through TiN, by Ti vacancies", "series": ["Guests in TiN, on the Ti site", "Sc in conducting nitrides, on a metal's site"], "method": "Plane-wave PAW DFT in our DFT code, in a neutral periodic cell of the ideal crystal, of fixed size, at 0 K, with no zero-point energy or spin–orbit coupling. The learned potential PET-OMat-S 1.0 proposed starting structures, and gives none of the values. r²SCAN relaxed them with quicker settings: a 2×2×2 k-mesh, a smearing of 0.2 eV, coarser grids, larger cores for a host's late metals, and plane waves that fade out around 390 eV. r²SCAN's energies are single points at those structures, on a 6×6×6 mesh (interpolated from a coarser one) with that cutoff at 510 eV and a search for lower electronic and magnetic states, and are extrapolated from a smearing of 0.1 eV to none. PBEsol, RPBE and optB86b-vdW gave single points on the coarse mesh, with spin only where r²SCAN has moments and with those structures stretched to each one's own lattice, and take r²SCAN's correction for the mesh.", "search": "The potential found 3 forms and tried 24 paths between them. r²SCAN then made 4 relaxations, screened the saddles that could matter by single points, and made 2 climbing-image elastic bands, from bent starts. No saddle's vibrations were calculated. The search allows one vacancy, within 5.4 Å of the guest, and at most one host atom on a wrong site, so it leaves out clusters of vacancies. This is diffusion through the perfect lattice, while in a real film grain boundaries are often much faster.", "definitions": "The migration barrier is the highest saddle of the lowest path found on which the guest can travel without end, over the defect's lowest form. The pair has to travel as a whole, so the vacancy must also get round the guest, or leave it and come back. A binding energy is positive where the two attract. The activation energies are the highest saddle over the lone guest on its site, with and without the cost of making the vacancy, and hold at low temperature while few guests are paired. But where a vacancy costs less than the binding energy, most guests on these sites are paired in equilibrium, so the one with equilibrium vacancies counts from the pair, and equals the migration barrier. Clusters aren't allowed for. A guest that prefers another sort of site has to pay that difference too. A removed host atom goes to a reservoir at either of two limits. Each is where the host meets that pure element (hexagonal close-packed Ti; N₂ gas) or, if that comes first, where the other element's vacancies cost nothing. Each method has its own limits, which are named as in r²SCAN. These are outer bounds, which ignore antisites, the host's other compounds and any that the guest would form. A relaxation volume is by how much the defect would swell a free crystal, and directions are on the conventional cell's three axes.", "known_errors": "Against measurements, the main method's activation energies with equilibrium vacancies, taken at a pure element's chemical potential or midway between the two and not at these records' narrower limits, were 51% off on average (2.25 eV, and at worst 101% too high, for Mo in MoSi₂) for 10 cases in TiC, ZrC, NbC, NiAl, MoSi₂, TiSi₂, CoSi₂ and TiN, and 9 were too high. That misses our mark for the values. The other functionals erred alike. The cell's size and the search's limits explain a part. The rest, which wasn't tested, is probably that real samples are off stoichiometry, and diffuse by clusters of defects or along boundaries. So diffusion in a real film may be many decades faster. The barrier wasn't checked apart from the other terms. In tests, a final mesh 1.6 times as dense moved 9 barriers by 0.01 eV on average (0.4% of their size, and 0.03 eV at most), and 21 vacancies' formation energies by 0.03 eV on average (1.4% of their size, and 0.13 eV at most). Cells of twice the size moved 14 barriers by 0.09 eV on average (3.0% of their size, and 0.39 eV at most), and 12 vacancies' formation energies by 0.07 eV on average (2.3% of their size, and 0.29 eV at most). VASP in our DFT code's place moved 7 barriers by 0.01 eV on average (0.3% of their size, and 0.02 eV at most), and 4 vacancies' formation energies by 0.01 eV on average (0.3% of their size, and 0.02 eV at most). The search can miss a lower path or form. Of 53 routes that a test searched again, twice as hard and with other potentials, 4 ended with a saddle or a resting form over 0.1 eV lower, and 2 with one that much higher, by up to 23% of the barrier. Binding energies are less sure in proportion. The denser mesh moved 7 of them by 0.03 eV on average (9% of their size, and 0.06 eV at most), and the larger cells moved 10 by 0.04 eV (10%, and 0.14 eV at most).", "host": {"name": "TiN", "structure": "rock salt", "space_group": "Fm-3m (225)", "r²SCAN lattice constants, Å": [4.232, 4.232, 4.232], "r²SCAN bulk modulus, GPa": 296, "supercell": "128 sites, at least 11.97 Å from their images", "formation energy, eV per atom": {"r²SCAN": -1.95, "PBEsol": -1.93, "RPBE": -1.52, "optB86b-vdW": -1.94}, "r²SCAN mean Bader charges, e": {"Ti": 1.83, "N": -1.83}, "r²SCAN chemical potentials, in eV from the pure elements'": {"Ti-rich (where N vacancies cost nothing)": {"Ti": -0.89, "N": -3.01}, "N-rich (where Ti vacancies cost nothing)": {"Ti": -3.11, "N": -0.8}}}, "values": {"migration barrier, eV": {"r²SCAN": 3.93, "PBEsol": 3.97, "RPBE": 3.59, "optB86b-vdW": 3.88}, "vacancy's formation energy, eV": {"against pure Ti": {"r²SCAN": 3.11, "PBEsol": 3.63, "RPBE": 2.75, "optB86b-vdW": 3.46}, "Ti-rich (where N vacancies cost nothing)": {"r²SCAN": 2.22, "PBEsol": 2.54, "RPBE": 1.76, "optB86b-vdW": 2.52}, "N-rich (where Ti vacancies cost nothing)": {"r²SCAN": 0.0, "PBEsol": 0.0, "RPBE": 0.0, "optB86b-vdW": 0.0}}, "activation energy with equilibrium vacancies, eV": {"Ti-rich (where N vacancies cost nothing)": {"r²SCAN": 6.12, "PBEsol": 6.49, "RPBE": 5.34, "optB86b-vdW": 6.37}, "N-rich (where Ti vacancies cost nothing)": {"r²SCAN": 3.93, "PBEsol": 3.97, "RPBE": 3.59, "optB86b-vdW": 3.88}}, "binding energy of the lowest pair, eV": {"r²SCAN": 0.02, "PBEsol": 0.02, "RPBE": 0.02, "optB86b-vdW": 0.02}, "activation energy at a fixed concentration of vacancies, eV": {"r²SCAN": 3.91, "PBEsol": 3.95, "RPBE": 3.57, "optB86b-vdW": 3.86}, "r²SCAN binding energy of a pair 5.18 Å apart, eV": 0.02, "the path's highest hop that moves the guest": {"in which": "the guest moves 2.86 Å", "its top over the lowest pair, eV": {"r²SCAN": 3.93, "PBEsol": 3.97, "RPBE": 3.59, "optB86b-vdW": 3.88}}, "directions": "That barrier is for travel in all three dimensions.", "agreement": "r²SCAN, PBEsol, RPBE and optB86b-vdW put the migration barrier from 3.59 to 3.97 eV, a spread of 10% of r²SCAN's value."}, "rates": {"about": "Each is log₁₀ of a rate in s⁻¹, as ν exp(−E/kT) with that functional's energy. ν is 7.1 THz, the frequency in a sine-shaped well of the limiting hop's r²SCAN height, length and mass. That leaves out the entropy and the number of equivalent hops, which can add two or more decades, and an error of 0.1 eV is 0.75 decades at 400 °C.", "one pair's passages over the highest saddle": {"100 °C": {"r²SCAN": -40.2, "PBEsol": -40.8, "RPBE": -35.7, "optB86b-vdW": -39.5}, "400 °C": {"r²SCAN": -16.6, "PBEsol": -16.9, "RPBE": -14.0, "optB86b-vdW": -16.2}, "800 °C": {"r²SCAN": -5.6, "PBEsol": -5.8, "RPBE": -4.0, "optB86b-vdW": -5.4}}}, "the lowest form, in r²SCAN": {"form": "The guest is on a site of Ti, 0.01 Å from its centre. Empty site: Ti (5.2 Å from the guest).", "guest's nearest atoms' distances, Å": {"N": [2.16, 2.16, 2.16, 2.16, 2.16, 2.17]}, "guest's Bader charge, e": 1.78, "guest's Bader volume, Å³": 8.0, "guest's moment, μB": 0.0, "relaxation volume, Å³": 0.1, "atoms around the guest (x y z from it, Å)": "N 0.00 2.16 0.00; N 2.16 0.00 0.00; N 0.00 0.00 2.16; N -2.16 0.00 -0.01; N 0.00 -2.16 -0.01; N -0.01 -0.01 -2.17; Ti 2.12 2.13 -0.06; Ti -2.13 2.12 -0.01; Ti 0.00 -2.13 2.13; Ti -2.13 0.00 2.13; Ti 2.12 -2.13 -0.01; Ti 0.00 2.12 -2.14; Ti 2.13 0.00 -2.14; Ti -2.13 -2.13 -0.01; Ti 0.00 -2.13 -2.14; Ti -2.13 0.00 -2.14; Ti 0.05 2.12 2.18; Ti 2.12 0.05 2.18"}, "the highest saddle, in r²SCAN": {"on a hop in which": "the guest moves 2.86 Å", "guest's nearest atoms' distances, Å": {"N": [1.92, 1.92, 2.48, 2.49]}, "guest's Bader charge, e": 1.8, "guest's Bader volume, Å³": 9.1, "guest's moment, μB": 0.0, "relaxation volume, Å³": 4.8, "atoms around the guest (x y z from it, Å)": "N 0.03 1.36 -1.36; N 0.03 -1.36 1.36; N -2.04 1.00 1.00; N -2.04 -1.01 -1.01; N 2.08 -1.01 -1.01; N 2.09 1.01 1.01; Ti -2.18 1.14 -1.13; Ti -2.18 -1.13 1.14; Ti 2.22 1.12 -1.13; Ti 2.22 -1.13 1.12; N 0.02 3.24 1.04; N 0.02 1.04 3.24; N 0.02 -1.04 -3.24; N 0.02 -3.24 -1.04; Ti 0.02 3.25 -1.03; Ti 0.02 -1.03 3.25; Ti 0.03 1.03 -3.25; Ti 0.03 -3.25 1.03"}, "path": {"about": "Energies here are r²SCAN's with the quicker settings, over form A, which is the lowest with the final ones. These hops can be repeated without end, and each round advances the guest by 1.5 Å along [1 -1 0] on average.", "forms": {"A": {"energy, eV": 0.0, "form": "The guest is on a site of Ti, 0.01 Å from its centre. Empty site: Ti (5.2 Å from the guest)."}, "B": {"energy, eV": 0.09, "form": "The guest is on a site of Ti, 0.07 Å from its centre. Empty site: Ti (2.9 Å from the guest)."}}, "hops": [{"from": "A", "to": "B", "in which": "an atom of Ti moves 2.83 Å", "top, eV": 3.83}, {"from": "B", "to": "B", "in which": "the guest moves 2.86 Å", "top, eV": 3.93}, {"from": "B", "to": "A", "in which": "an atom of Ti moves 2.83 Å", "top, eV": 3.83}]}, "run_times": ["r²SCAN relaxation of the perfect supercell, in our DFT code (128 atoms): 56 s on 16 vCPUs (AMD EPYC).", "r²SCAN single points at the full cutoff, on the fine mesh with a search for lower electronic states, and on the coarse mesh, in our DFT code, 2 runs (127 to 128 atoms): 344 to 407 s each on 32 vCPUs (AMD EPYC).", "single points in PBEsol, RPBE, optB86b-vdW, in our DFT code, 2 runs (127 to 128 atoms): 116 to 128 s each on 8 vCPUs (AMD EPYC).", "relaxations of a reference crystal or molecule in each functional, in our DFT code, 8 runs (2 atoms): 6 to 20 s each on 8 vCPUs (AMD EPYC).", "a search for forms and paths with the learned potential PET-OMat-S 1.0, which only proposes structures (127 atoms): 207 s on 8 vCPUs (Intel Xeon).", "a stretch of the search for the lowest path, which is many r²SCAN relaxations and elastic bands, in our DFT code (127 atoms): 66 s on one H100.", "r²SCAN single points at the full cutoff, on the fine mesh with a search for lower electronic states, and on the coarse mesh, in our DFT code, 5 runs (127 to 128 atoms): 35 to 44 s each on one H100.", "single points in PBEsol, RPBE, optB86b-vdW, in our DFT code, 2 runs (127 to 128 atoms): 11 to 23 s each on one H100.", "a search for single sites' forms with the learned potential PET-OMat-S 1.0, which only proposes structures, 2 runs (127 to 128 atoms): 75 to 436 s each on 4 vCPUs (AMD EPYC).", "r²SCAN relaxations of one site, in our DFT code, 2 runs (127 to 128 atoms): 64 to 115 s each on 8 vCPUs (AMD EPYC, Intel Xeon 6975P-C)."]}